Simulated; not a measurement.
{"formula": "MgCd3", "space_group": "P6_3/mmc", "property": "pair of antisites", "of": {"defect": "Cd and Mg on each other's sites", "charge": 0}, "method": {"name": "r²SCAN supercell, relaxed in a fixed cell", "program": "dft", "known_error": "It wasn't checked against measurement; in our tests larger cells changed it by up to 0.52 eV, and may change it by more where the two atoms aren't neighbours or leave their sites."}, "notes": ["Two nearby atoms of unlike elements, from among Cd and Mg, were exchanged in a supercell of 48 atoms that repeats every 9.8 Å, and all atoms were relaxed in the fixed cell."], "structure": {"cell": {"a": 6.308, "c": 4.879}, "sites": [["Mg", "2c", "1/3", "2/3", 0.25], ["Cd", "6h", 0.833, 0.666, 0.25]], "relaxed_in": "r²SCAN", "starting_structure": "a measured one from the Crystallography Open Database"}, "values": {"energy_to_exchange_two_nearby_atoms_eV": 0.24}, "ground_state": {"method": "r²SCAN", "program": "dft", "energy_above_hull_meV_per_atom": 0, "magnetic_order": "none"}, "notes_on_the_results": {"notes": ["The cheapest pair is Cd–Mg (3.04 Å), whose exchange takes 0.24 eV.", "The mean distance to the atoms that were nearest to each site goes from 3.10 to 3.10 Å with Mg on Cd's site (3 Mg and 9 Cd, which end at 3.03 to 3.22 Å) and from 3.10 to 3.10 Å with Cd on Mg's site (1 Mg and 11 Cd).", "A learned potential (PET-OMat) gave DFT its first guesses, and found no other low minimum by pushing the atoms around this pair, leaving aside any in which it goes back. Also relaxed: Cd–Mg (3.15 Å), 0.02 eV higher."]}, "run_times": {"this_property": ["The learned potential PET-OMat, relaxations of a supercell with an antisite pair (48 atoms, 2 defect positions): 31 s on 16 vCPUs (AMD EPYC).", "r²SCAN relaxation in a fixed cell, 3 runs (48 atoms, 3×3×3 k-mesh): from 56 s (3 steps) to 76 s (4 steps) on 16 vCPUs (AMD EPYC), summing to 3.3 min.", "r²SCAN single point, 2 runs (8 atoms): 8 s (162 k-points) and 16 s (972 k-points) on 4 vCPUs (AMD EPYC).", "r²SCAN single point, 2 runs (48 atoms, 162 k-points): 3.0 to 3.1 min each on 16 vCPUs (AMD EPYC).", "Together these used 2.7 vCPU-hours.", "Its runs, timed or not, include those on the perfect crystal."]}}